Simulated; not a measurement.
{"formula": "PdTe2", "space_group": "P-3m1", "property": "phonon-limited electrical resistivity", "method": {"name": "Harmonic phonons and their coupling to the electrons by linear response in PBEsol, with spin–orbit coupling, and then the Boltzmann equation, whose result our own script scales to the converged plasma energy", "program": "dft", "known_error": "In our tests on 16 heavy metals it gave 0.6 to 1.3 times the measured resistivities, and typically 0.85 times."}, "notes": ["The mesh of phonons stands for a supercell 12 Å wide. The electrons' smearing of 0.4 eV, with which the phonons were calculated, can hide a weak charge-density wave. For the sums over the Fermi surface, the phonons and their coupling were interpolated onto a much denser mesh.", "The resistivity that is given without an axis is the inverse of the conductivity's mean over directions, the mean free path is a mean too, and the plasma energy a root mean square.", "In our tests on 19 superconductors, which were without spin–orbit coupling, λ in PBEsol missed the value inferred from experiment by a factor of 1.4 on average.", "It's in PBEsol since the DFT code's linear response in r²SCAN doesn't take spin–orbit coupling."], "caution": "Some of these results are doubtful; see the notes after them.", "structure": {"cell": {"a": 4.052, "c": 5.161}, "sites": [["Pd", "1a", 0, 0, 0], ["Te", "2d", "1/3", "2/3", 0.2658]], "relaxed_in": "r²SCAN+rVV10", "starting_structure": "a measured one from the Crystallography Open Database"}, "values": {"resistivity_300K_microohm_cm": 21, "resistivity_by_axis_300K_microohm_cm": {"a": 20, "c": 24}, "resistivity_rise_300K_percent_per_K": 0.35, "resistivity_77K_microohm_cm": 4.2, "resistivity_of_8nm_wire_along_best_of_three_axes_300K_microohm_cm": 37, "current_weighted_mean_free_path_300K_nm": 7.4, "drude_lifetime_300K_fs": 8.2, "electronic_thermal_conductivity_by_wiedemann_franz_300K_W_per_m_K": 35, "plasma_energy_eV": 5.3, "plasma_energy_by_axis_eV": {"a": 5.5, "c": 5.0}, "root_mean_square_fermi_speed_1e6_m_per_s": 0.71, "states_of_both_spins_at_fermi_level_per_eV_per_atom": 0.52, "electron_phonon_coupling_lambda": 0.52, "transport_electron_phonon_coupling": 0.53, "phonon_energy_below_which_half_of_the_transport_coupling_lies_meV": 11, "phonon_energy_below_which_half_of_the_resistivity_at_77K_lies_meV": 11}, "measured": ["The measured resistivity is 24 ± 5 μΩ cm, in the basal plane, at 300 K, by four-probe measurement, on single crystals (Teknowijoyo et al., arXiv:1804.00723, 2018).", "A measured resistivity includes scattering by defects, and in a magnet by spins.", "Measured: electron–phonon coupling constant 0.59 (polycrystal, by McMillan's formula, McMillan formula with mu* = 0.13).", "Measured: plasma energy 4.5 eV (in the basal plane, 10 K, infrared reflectivity).", "Measured: plasma energy 4.5 eV (roughly, in the basal plane, at a low temperature, from the optical conductivity's spectral weight, on a single crystal).", "Measured: resistivity 23 μΩ cm (single crystal, 295 K, electrical transport).", "Measured: resistivity 70 μΩ cm (CdI2-type, single crystal, in the basal plane, 300 K, electrical transport).", "Measured: resistivity 60 μΩ cm (CdI2 type, ceramic, 300 K, electrical resistivity).", "Measured: resistivity 24 μΩ cm (hexagonal layered P-3m1, single crystal, in the basal plane, 300 K, four-probe electrical resistivity)."], "ground_state": {"method": "r²SCAN+rVV10", "program": "dft", "energy_above_hull_meV_per_atom": 0, "magnetic_order": "none"}, "notes_on_the_results": {"notes": ["The values aren't for the structure given, but for the one to which it relaxes again in PBEsol without dispersion forces or spin–orbit coupling, where its volume is 2.3% smaller.", "The density of states is averaged over much less than 0.1 eV, and a mean over that range differs from it.", "In μΩ cm, the resistivity is 1207 times the transport coupling, λ_tr, over the square of the plasma energy in eV, times 0.98 for how fully 300 K excites the phonons, and times 0.94 for the rest: the current favours the states that scatter least, and the bands change within kT of the Fermi level. The rise with temperature and the value at 77 K are by Ziman's formula, which at 77 K lay 10 to 80% above the full Boltzmann equation in our tests.", "The wire is a square one along a, the best of three directions at right angles, whose walls scatter every electron diffusely. Wires in other directions may differ: in our two tests on cubic metals, they gave up to 7% more in NiAl, and about twice as much in ReO₃.", "The mean free path isn't scaled to the converged plasma energy, and its convergence with the mesh for the Fermi surface wasn't checked. With an eighth of the points on the mesh for the Fermi surface, the resistivity comes out 3% lower, and changes by up to 4% along single directions, and the wire's differs by 8%. The density of states on the mesh for the Fermi surface is 3% below the converged one, so λ is probably about as much too low. The figure that is given for the states at the Fermi level is the converged one, and not the mesh's. The phonons' own mesh wasn't refined. At q = (0.5, 0, 0) and q = (0.5, 0, 0.5) in the reciprocal axes of the cell that is given, where a distortion would double the primitive cell, the phonons are merely interpolated, so an instability there could be missed."]}, "run_times": {"this_property": ["PBEsol single point (3 atoms, 144 k-points): 4 s on 4 vCPUs (Intel Xeon Platinum 8488C).", "PBEsol relaxation, 2 runs (3 atoms): 5 s (486 k-points, 6 steps) and 15 s (3,757 k-points, 5 steps) on 4 vCPUs.", "PBEsol+SOC DFPT electron–phonon coupling with its ground state, Boltzmann resistivity and Eliashberg equations (3 atoms, 486 k-points, 18-point q-mesh, 9,216-point fine k- and q-mesh): 7.9 min on 60 vCPUs (AMD EPYC).", "Together these used 7.9 vCPU-hours."]}}